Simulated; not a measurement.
{"subject": "Segregation of Cu in place of Al to the Σ5 (210)[001] symmetric tilt boundary of Al3Sc (L12)", "series": ["Guests in place of Al at the Σ5 (210)[001] symmetric tilt boundary of Al3Sc (L12), in which the guest changes", "Cu in place of Al at the grain boundaries of Al3Sc (L12), in which the boundary changes"], "method": "Plane-wave PAW r²SCAN, at a cutoff of 450 eV, with no spin–orbit coupling, zero-point energy or entropy. The periodic cell has 168 sites and one guest for every 1.12 nm² of the boundary, 9.1 Å from its images. Its size is fixed, and its second boundary, whose atoms are held, is 13.2 Å away. The learned potential PET-MAD proposed forms at the boundary from 52 starts. r²SCAN relaxed 6 of those forms, mostly the likeliest to be lowest. The perfect crystal, in a cell of 108 sites, was searched likewise. Throughout, the perfect crystal included, the guest replaces one Al atom. It may prefer another sort of site, which isn't compared here. A guest beside a vacancy wasn't tried, and a large one may lie lower there. Relaxations ran to 0.015 eV/Å, looser than the program's default, on 3 k-points with a Gaussian smearing of 0.25 eV. Each energy is a single point on 18 k-points, at a smearing of 0.15 eV, with a search for lower electronic states, extrapolated to no smearing. In those the program solves a few k-points and interpolates to the rest, which isn't its default, and the search's trials take a coarser mesh. The other cells' meshes are about as dense. The other methods are such single points on r²SCAN's lowest structures, scaled to their own volume of Al3Sc: PBEsol (360 eV, lengths × 0.9961) and RPBE (360 eV, lengths × 1.0128). Neighbours are an element's atoms up to 1.25 times as far as its nearest. A Bader charge is left out where the program warned that the basins are ill-defined. A segregation energy is a form's energy less that of the guest's lowest form in the perfect crystal, so a negative one means that the boundary binds it. Whether the guest would dissolve or precipitate isn't tested.", "known_errors": "In our tests on 6 cases in conducting compounds, twice the area moved the lowest segregation energy by 0.03 eV on average (3% of the mean size, and at most 0.05 eV), and the change in the work of separation by 0.02 eV on average (2% of the mean size, and at most 0.03 eV). Harder searches on other potentials found a form over 0.05 eV lower, in the bulk or at the boundary, in 1 of 20 random cases, and on the faces in 1 of 20. The wider cells were of NiAl, RuAl and TiN, the searches were in those, ZrN and TaN, and neither had a silicide or an antisite.", "lab_check": "Too few measurements could be compared to pass or fail our segregation energies in conducting compounds. Against the only one, a loosely measured free energy in NiAl, r²SCAN bound the guest too strongly, by 438% of the measured size.", "clean_boundary": {"method": "r²SCAN", "crystal": "L12", "sigma": 5, "disorientation_deg": 36.87, "energy_J_m2": 0.9, "excess_volume_A": 0.41, "work_of_separation_J_m2": 2.28, "roomiest_hole_radius_A": 2.34, "roomiest_hole_radius_in_the_bulk_A": 2.04, "repeat_in_coincidence_cells": 1, "found_by": "A search of 1,721 trials on interatomic potentials, ranked by the learned PET-MAD, varied the grains' slide, the boundary's number of atoms and its repeat, at the crystal's composition. r²SCAN relaxed the lowest candidates, and this is the lowest of those that ended soundly, or the simplest that ties with it. Another form lies within 3% of its energy."}, "in_the_perfect_crystal": [{"form": "in place of Al", "r²SCAN": {"site_without_the_guest": {"neighbours": "4 Sc at a mean 2.89 Å and 8 Al at a mean 2.89 Å", "Voronoi_volume_A3": 17.1}, "guest_to_neighbours_A": {"Al": [2.82, 2.82, 2.82, 2.82, 2.82, 2.82, 2.82, 2.82], "Sc": [2.92, 2.92, 2.92, 2.92]}, "guest_Voronoi_volume_A3": 16.4, "largest_move_of_the_host_A": 0.07, "guest_Bader_charge_e": -0.93}}], "at_the_boundary": [{"form": "in place of Al, 0.2 Å from the plane (the roomiest site)", "such_places_per_nm2": 5.36, "r²SCAN": {"site_without_the_guest": {"neighbours": "6 Al at a mean 2.71 Å and 4 Sc at a mean 3.19 Å", "Voronoi_volume_A3": 18.8}, "guest_to_neighbours_A": {"Al": [2.45, 2.49, 2.51, 2.65, 2.65, 2.65], "Sc": [3.07, 3.08, 3.42, 3.42]}, "guest_Voronoi_volume_A3": 17.2, "largest_move_of_the_host_A": 0.2, "segregation_energy_eV": -0.63}}, {"form": "in place of Al, 1.3 Å from the plane", "such_places_per_nm2": 5.36, "r²SCAN": {"site_without_the_guest": {"neighbours": "6 Al at a mean 2.77 Å and 4 Sc at a mean 2.91 Å", "Voronoi_volume_A3": 17.1}, "guest_to_neighbours_A": {"Al": [2.47, 2.54, 2.6, 2.61, 2.62], "Sc": [2.84, 2.85, 2.95, 2.95]}, "guest_Voronoi_volume_A3": 15.8, "largest_move_of_the_host_A": 0.21, "guest_Bader_charge_e": -1.7, "segregation_energy_eV": -0.54}}, {"form": "in place of Al, 2.2 Å from the plane", "such_places_per_nm2": 5.36, "r²SCAN": {"site_without_the_guest": {"neighbours": "6 Al at a mean 2.77 Å and 4 Sc at a mean 2.90 Å", "Voronoi_volume_A3": 17.2}, "guest_to_neighbours_A": {"Al": [2.49, 2.57, 2.57, 2.58, 2.6], "Sc": [2.89, 2.89, 2.9, 2.9]}, "guest_Voronoi_volume_A3": 15.8, "largest_move_of_the_host_A": 0.23, "segregation_energy_eV": -0.42}}, {"form": "in place of Al, 1.9 Å from the plane", "such_places_per_nm2": 5.36, "r²SCAN": {"site_without_the_guest": {"neighbours": "8 Al at a mean 2.85 Å and 4 Sc at a mean 3.06 Å", "Voronoi_volume_A3": 17.5}, "guest_to_neighbours_A": {"Al": [2.58, 2.58, 2.64, 2.64, 2.8, 2.8, 2.93, 2.93], "Sc": [2.98, 3.0, 3.25, 3.26]}, "guest_Voronoi_volume_A3": 16.1, "largest_move_of_the_host_A": 0.24, "segregation_energy_eV": -0.28}}, {"form": "in place of Al, 2.9 Å from the plane", "such_places_per_nm2": 5.36, "r²SCAN": {"site_without_the_guest": {"neighbours": "8 Al at a mean 2.88 Å and 4 Sc at a mean 3.00 Å", "Voronoi_volume_A3": 17.5}, "guest_to_neighbours_A": {"Al": [2.62, 2.78, 2.82, 2.82, 2.83, 2.83, 2.83, 2.85], "Sc": [2.94, 2.94, 3.13, 3.13]}, "guest_Voronoi_volume_A3": 16.7, "largest_move_of_the_host_A": 0.13, "segregation_energy_eV": -0.11}}, {"form": "in place of Al, 3.8 Å from the plane (the tightest site)", "such_places_per_nm2": 5.36, "r²SCAN": {"site_without_the_guest": {"neighbours": "8 Al at a mean 2.86 Å and 4 Sc at a mean 2.94 Å", "Voronoi_volume_A3": 16.9}, "guest_to_neighbours_A": {"Al": [2.59, 2.59, 2.8, 2.8, 2.84, 2.84, 2.91, 2.91], "Sc": [2.91, 2.93, 2.97, 3.06]}, "guest_Voronoi_volume_A3": 16.1, "largest_move_of_the_host_A": 0.13, "segregation_energy_eV": -0.1}}], "lowest_form": {"segregation_energy_eV": {"r²SCAN": -0.63, "PBEsol": -0.6, "RPBE": -0.51}, "agreement": "The methods agree on the sign. In r²SCAN, PBEsol and RPBE the boundary binds the guest. They span 0.12 eV, or 19% of the largest."}, "cohesion": {"method": "The cell is parted at the weakest cut that was found for the clean boundary (others may be as weak) by 13 Å of vacuum, with a dipole correction, and relaxed. The change in the work of separation is the guest's energy on the faces less that in its lowest form at the boundary (Rice and Wang's measure), so a positive one strengthens it and a negative one embrittles it. This is ideal brittle parting, with no plasticity, and it matters only as far as the guest gathers there. r²SCAN relaxed 5 of the potential's forms on the faces.", "lab_check": "Too few measurements could be compared to pass or fail our changes to cohesion in conducting compounds. r²SCAN had the right sign for 0 of 2 guests that mechanical tests find to strengthen NiAl's boundaries, or for 2 of 2 with the guest left where the cut finds it. No other compound was checked.", "with_the_guest_in_its_lowest_form_on_or_just_under_either_face": {"form": "in place of Al, 1.2 Å beneath the outermost plane of a face that ends in Al, though open to the vacuum", "r²SCAN": {"site_without_the_guest": {"neighbours": "5 Al at a mean 2.78 Å and 2 Sc at a mean 2.88 Å"}, "guest_to_neighbours_A": {"Al": [2.5, 2.57, 2.57, 2.67, 2.98], "Sc": [2.78, 2.78]}, "largest_move_of_the_host_A": 0.09, "guest_Bader_charge_e": -1.19, "change_in_work_function_eV": 0.03, "segregation_energy_eV": 0.05}, "change_in_work_of_separation_eV_per_guest": {"r²SCAN": 0.68, "PBEsol": 0.69, "RPBE": 0.54}, "at_this_coverage": {"r²SCAN": {"J_m2": 0.1, "percent_of_the_clean_work": 4.3}}, "agreement": "The methods agree on the sign. In r²SCAN, PBEsol and RPBE it raises the work of separation of the boundary. They span 0.15 eV, or 22% of the largest."}, "with_the_guest_left_where_that_cut_finds_it": {"form": "in place of Al, 0.6 Å beneath the outermost plane of a face that ends in Al, though open to the vacuum", "r²SCAN": {"site_without_the_guest": {"neighbours": "4 Al at a mean 2.77 Å and 2 Sc at a mean 2.89 Å"}, "guest_off_that_site_A": 0.61, "guest_to_neighbours_A": {"Al": [2.4, 2.46, 2.46, 2.52], "Sc": [2.88, 2.88]}, "largest_move_of_the_host_A": 0.15, "guest_Bader_charge_e": -1.69, "change_in_work_function_eV": -0.23, "segregation_energy_eV": 0.2}, "change_in_work_of_separation_eV_per_guest": {"r²SCAN": 0.83, "PBEsol": 0.83, "RPBE": 0.71}, "at_this_coverage": {"r²SCAN": {"J_m2": 0.12, "percent_of_the_clean_work": 5.2}}, "agreement": "The methods agree on the sign. In r²SCAN, PBEsol and RPBE it raises the work of this parting, which isn't the easiest. They span 0.12 eV, or 14% of the largest."}}, "structure": {"about": "The lowest form at the boundary, relaxed in r²SCAN, in Å, from the guest outwards. The boundary is normal to z.", "cell": [[12.26, 0.0, 0.0], [0.0, 9.138, 0.0], [0.0, 0.0, 26.415]], "atoms": "Cu 0.00 0.00 0.00; Al 0.01 1.96 1.47; Al 0.01 -0.81 2.36; Al 0.01 -2.36 -0.86; Al -2.01 -0.73 -1.55; Al 0.00 1.00 -2.45; Al 2.02 -0.73 -1.55; Sc -2.07 2.20 -0.56; Sc 2.08 2.20 -0.56; Sc -2.08 -2.44 1.18; Sc 2.09 -2.44 1.18; Al 0.01 -1.70 -3.55; Sc -2.05 1.05 3.25; Sc 2.06 1.05 3.25; Al -4.09 -0.03 0.10; Al 4.10 -0.03 0.10; Al 0.00 3.67 -1.97; Al 0.01 4.54 0.46; Al 0.01 -3.50 3.12; Al -2.02 3.78 2.19; Al 2.03 3.78 2.19; Sc -2.02 -3.52 -2.62; Sc 2.02 -3.52 -2.62; Al -4.09 2.07 1.56; Al 4.10 2.07 1.56; Al -2.01 -1.71 4.09; Al 2.02 -1.71 4.09; Sc -2.03 0.11 -4.42; Sc 2.04 0.11 -4.42; Al -4.08 -2.49 -0.96; Al 4.09 -2.49 -0.96; Al -4.09 -0.86 2.56; Al 4.10 -0.86 2.56; Al -4.08 1.04 -2.55; Al 4.09 1.04 -2.55; Al -2.04 2.84 -3.51; Al 2.05 2.84 -3.51; Al 0.01 2.86 4.12; Al 0.01 0.13 5.05; Al -4.07 -1.70 -3.57; Al 0.01 1.94 -5.33; Al 4.08 -1.70 -3.57; Al -4.09 3.72 -1.96; Al 4.09 3.72 -1.96; Al -4.09 4.53 0.50; Al 4.10 4.53 0.50; Al -4.08 -3.53 3.15; Al 4.10 -3.53 3.15; Al 0.00 -4.42 -4.49; Al -2.03 -2.61 -5.38; Al 2.04 -2.61 -5.38; Al 0.01 -0.79 -6.29; Al -6.13 -0.76 -1.62; Al 0.01 -2.62 5.93; Al -4.08 2.87 4.18; Al 4.09 2.87 4.18; Sc -6.12 2.17 -0.57; Al -4.08 0.14 5.10; Al 4.09 0.14 5.10; Al -2.03 1.96 5.98; Al 2.04 1.96 5.98; Sc -6.13 -2.41 1.17; Al -4.08 1.95 -5.34; Al 4.09 1.95 -5.34; Sc -2.03 -4.45 5.01; Sc 2.04 -4.45 5.01; Sc -6.12 1.04 3.27; Sc -2.03 -0.79 6.88; Sc 2.04 -0.79 6.88; Al -4.07 -4.42 -4.50; Al 4.08 -4.42 -4.50; Al -4.08 -0.79 -6.29; Al -2.04 1.03 -7.19; Al 4.09 -0.79 -6.29; Al 2.05 1.03 -7.19; Al -6.13 3.80 2.23; Sc -6.13 -3.52 -2.66; Sc -6.12 0.11 -4.43; Al -6.12 -1.72 4.13; Sc -2.03 3.78 -6.29; Sc 2.05 3.78 -6.29; Al -6.13 2.84 -3.53; Al -4.07 -2.61 5.93; Al 4.09 -2.61 5.93; Al 0.00 3.78 6.88; Al 0.00 1.04 7.84; Al 0.00 -3.53 -7.24; Al -6.12 -2.61 -5.39; Al 0.01 2.85 -8.08; Sc -2.04 -1.69 -8.15; Sc 2.05 -1.69 -8.15; Al -2.04 -3.53 7.78; Al 2.05 -3.53 7.78; Al -6.13 1.96 6.00; Al 0.00 -1.71 8.68; Al -4.08 3.78 6.89; Al 4.09 3.78 6.89; Al -4.08 1.04 7.85; Al 4.09 1.04 7.85; Al 0.00 0.12 -9.02; Al -4.08 -3.53 -7.25; Al 4.09 -3.53 -7.25; Sc -6.12 -4.45 5.04; Sc -6.12 -0.79 6.90; Sc -2.04 2.88 8.75; Sc 2.05 2.88 8.75; Al -4.08 2.85 -8.09; Al 4.09 2.85 -8.09; Al -6.13 1.04 -7.19; Sc -6.12 3.78 -6.30; Al -4.08 -1.72 8.68; Al 4.09 -1.72 8.68; Al -2.04 0.15 9.67; Al 2.05 0.15 9.67; Al -4.08 0.12 -9.02; Al 4.09 0.12 -9.02; Al -2.04 -4.42 -9.07; Al 2.05 -4.42 -9.07; Sc -2.04 1.95 -9.93; Sc 2.05 1.95 -9.93; Sc -6.13 -1.69 -8.15; Al 0.01 -2.62 -10.04; Al -6.12 -3.53 7.79; Al 0.00 -4.44 9.61; Al 0.00 1.95 10.64; Sc -2.04 -2.62 10.52; Sc 2.05 -2.62 10.52; Sc -6.13 2.88 8.75; Al -4.08 -2.62 -10.04; Al 4.09 -2.62 -10.04; Al -2.04 -0.81 -10.98; Al 2.05 -0.81 -10.98; Al 0.00 -0.72 11.25; Al 0.01 3.84 -10.65; Al -4.08 -4.45 9.62; Al 4.09 -4.45 9.62; Al -6.13 0.15 9.67; Al -4.08 1.95 10.64; Al 4.09 1.95 10.64; Al 0.01 0.94 -11.65; Al -6.12 -4.42 -9.07; Sc -6.12 1.95 -9.93; Al -4.08 -0.72 11.25; Al 4.09 -0.72 11.25; Al -4.08 3.84 -10.65; Al 4.09 3.84 -10.65; Al -2.04 3.76 11.58; Al 2.05 3.76 11.58; Al -4.08 0.94 -11.65; Al 4.09 0.94 -11.65; Sc -6.12 -2.62 10.52; Al -6.12 -0.81 -10.98; Sc -2.04 -3.74 -12.04; Sc 2.05 -3.74 -12.04; Al 0.01 -3.63 12.24; Al 0.01 -1.54 -12.69; Sc -2.04 0.83 12.64; Sc 2.05 0.83 12.64; Al -4.08 -3.63 12.24; Al 4.09 -3.63 12.24; Al -4.08 -1.54 -12.69; Al 4.09 -1.54 -12.69; Al 0.01 3.03 -13.13; Al -6.12 3.76 11.58; Sc -6.12 -3.74 -12.04; Sc -6.12 0.83 12.64; Al -4.08 3.03 -13.13; Al 4.09 3.03 -13.13"}, "run_times": ["relaxations with the learned potential PET-MAD, which propose the guest's sites, 3 runs (108 to 168 atoms): 65 to 433 s each on 16 vCPUs (AMD EPYC).", "r²SCAN relaxation, 17 runs (108 to 168 atoms): 72 to 384 s each on 8 vCPUs (AMD EPYC).", "r²SCAN single point, with a search for lower electronic states, in the DFT code, 2 runs (108 atoms): 221 to 352 s each on 8 vCPUs (AMD EPYC).", "PBEsol stresses of the perfect crystal, for its lattice, in the DFT code (4 atoms): 5 s on 16 vCPUs (AMD EPYC).", "PBEsol single point, with a search for lower electronic states, in the DFT code, 2 runs (108 atoms): 75 to 89 s each on 8 vCPUs (AMD EPYC).", "RPBE stresses of the perfect crystal, for its lattice, in the DFT code (4 atoms): 5 s on 16 vCPUs (AMD EPYC).", "RPBE single point, with a search for lower electronic states, in the DFT code, 2 runs (108 atoms): 71 to 100 s each on 8 vCPUs (AMD EPYC).", "r²SCAN single point, with a search for lower electronic states, in the DFT code, 10 runs (168 atoms): 29 to 50 s each on one H200.", "r²SCAN single point, with a search for lower electronic states, in the DFT code (168 atoms): 38 s on one H100.", "PBEsol single point, with a search for lower electronic states, in the DFT code, 5 runs (168 atoms): 17 to 32 s each on one H200.", "RPBE single point, with a search for lower electronic states, in the DFT code, 4 runs (168 atoms): 19 to 31 s each on one H200.", "RPBE single point, with a search for lower electronic states, in the DFT code (168 atoms): 20 s on one H100."]}